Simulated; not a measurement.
{"formula": "KEuVO4", "space_group": "Cmcm", "property": "magnetic ordering temperature, exchange couplings and magnons", "method": {"name": "r²SCAN+U (U = 5.4 eV on Eu) linear response, with a classical Monte Carlo", "program": "The DFT code and UppASD 6.0.2", "known_error": "It gave 0.5 to 2.9 times the measured one, and came within a quarter for none."}, "notes": ["The spins are turned slightly, with all the electrons free to relax, and the energy is mapped on E = −Σ J e·e over pairs of unit vectors, so a positive J favours parallel spins.", "The Curie–Weiss temperature is much rougher than an ordering temperature, and can have the wrong sign where couplings compete.", "A coupling's neighbours are the number of such pairs that an atom of its first site has, on average.", "With the same couplings, quantum spins S would have mean-field and Curie–Weiss temperatures (S + 1)/S times as large as these classical ones.", "The model leaves out the spins' dipolar energy, which matters where they order at a few kelvin.", "With a U the couplings and magnons may still be too strong. Classical spins order too low, which can hide that in the temperature.", "The remaining notes are on the crystal's structure and ground state.", "r²SCAN can make the volume of a compound of divalent Eu 5% too small.", "r²SCAN puts europium's filled 4f states too high, so the real gap may be much wider than r²SCAN's.", "r²SCAN can choose the wrong magnetic order, or give one to a crystal that really has none."], "caution": "The crystal's structure or ground state is in some doubt; see the notes after the results.", "values": {"curie_temperature_K": 4.4, "mean_field_temperature_K": 5.7, "curie_weiss_temperature_K": 5.7, "model_keeps_the_order": true, "magnon_bandwidth_meV": 0.66, "spin_wave_stiffness_meV_Å2": 2.0, "exchange_stiffness_pJ_per_m": 0.05, "mean_spins_with_what_they_induce_μB": {"Eu": 7.0}, "chief_couplings": [{"pair": "Eu–Eu", "distance_Å": 3.86, "neighbours": 2, "J_meV": 0.35}, {"pair": "Eu–Eu", "distance_Å": 5.73, "neighbours": 4, "J_meV": 0.06}, {"pair": "Eu–Eu", "distance_Å": 5.92, "neighbours": 2, "J_meV": 0.05}, {"pair": "Eu–Eu", "distance_Å": 6.91, "neighbours": 8, "J_meV": 0.04}, {"pair": "Eu–Eu", "distance_Å": 7.07, "neighbours": 4, "J_meV": 0.03}]}, "structure": {"cell": {"a": 5.922, "b": 9.813, "c": 7.727}, "sites": [["K", "4c", 0, 0.3145, 0.25], ["Eu", "4a", 0, 0, 0], ["V", "4c", 0, 0.6565, 0.25], ["O", "8f", 0, 0.2389, 0.5747], ["O", "8g", 0.2417, 0.5524, 0.25]], "relaxed_in": "r²SCAN", "starting_structure": "a calculated one from the Open Quantum Materials Database"}, "ground_state": {"method": "r²SCAN", "program": "dft", "energy_above_hull_meV_per_atom": 42, "magnetic_order": "ferromagnetic"}, "notes_on_the_results": {"notes": ["Europium's couplings are weak, so they can be sensitive to the PAW data, to the U, and to the orbitals on which that acts, which here are orthogonalised pseudo-atomic ones.", "In this calculation it is an insulator.", "All of one atom's couplings add up to: Eu +1.48 meV. The model fades them out between 7 and 14 Å, and each sum is of the faded ones, though the chief couplings are given whole.", "In the model this order is stable against every small turn, so no spiral, canting or other order lies lower.", "The magnons are from linear spin-wave theory without anisotropy. Their stiffness is the geometric mean of three principal values that run from 1.7 to 2.5 meV Å².", "The response is on a k-mesh of 90 points, with a smearing of 0.05 eV.", "The remaining notes are on the crystal's structure and ground state.", "The crystal lies 42 meV per atom above another structure of this formula, one built by analogy with a form of KSrVO₄, in space group P2_12_12_1."]}, "run_times": {"this_property": ["r²SCAN+U single point (14 atoms, 72 k-points, spin-polarised, light settings): 40 s on 4 vCPUs (Intel Xeon).", "r²SCAN+U single point with exchange couplings (14 atoms, 90 k-points, spin-polarised): 13 min on 4 vCPUs (Intel Xeon).", "UppASD, classical Heisenberg Monte Carlo temperature scan with the model's ground state and spin waves (2 spins and 104 couplings per cell, supercells of some thousands of spins): 96 s on 2 vCPUs (AMD EPYC).", "Together these used 58 vCPU-minutes."]}}